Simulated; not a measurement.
{"formula": "K3UPu2S6", "space_group": "C2/m", "property": "magnetic ground state among collinear orders", "method": {"name": "r²SCAN+rVV10", "program": "dft", "known_error": "On compounds of Ce, Yb and the actinides in our tests, it told rightly whether a magnet has a net moment or is an antiferromagnet in 29 of 41, and gave moments to 30 of 43 that have no magnetic order."}, "notes": ["The moments are spins alone, and a site's is that within a sphere whose radius is about 0.4 of its atom's shortest bond.", "A label such as S1 counts that element's sites, in the structure's order.", "The values with spin–orbit coupling rest on a further run, with no atom moved and the spins started along c. All the others leave it out. A small change in an actinide's spin doesn't show that the coupling matters little.", "A partly filled 5f shell has several states in r²SCAN, and a calculation can end in one that is up to 0.1 eV per atom above the lowest, with another gap and another ranking of the magnetic orders.", "The moments on uranium and plutonium are the spins alone, without the orbital moment, which opposes the spin and is usually as large or larger. The real moments on uranium and plutonium, and their order, may be quite different, or they may vanish. With five 5f electrons plutonium's real moment is about 1 μB at most, and with six it is zero, so a larger spin here doesn't mean a larger real moment.", "r²SCAN puts the filled 5f levels of uranium and plutonium too high and the empty ones too low, so the real gap may be much wider than r²SCAN's."], "caution": "Some of these results are doubtful; see the notes after them.", "values": {"magnetic_order": "ferromagnetic", "kind_of_order_is_decided_in_this_method": true, "net_moment_μB_per_formula_unit": 13.0, "magnetisation_T": 0.47, "site_moments_μB": {"U": 2.41, "Pu": 4.83, "S1": -0.05, "S2": -0.06}, "with_spin_orbit": {"sizes_of_spin_moments_μB": {"U": 2.28, "Pu": 4.65}, "net_spin_moment_μB_per_formula_unit": 12.58}, "without_it_on_the_same_k_points": {"sizes_of_spin_moments_μB": {"U": 2.42, "Pu": 4.83}, "net_spin_moment_μB_per_formula_unit": 13.0}}, "structure": {"cell": {"a": 7.168, "b": 12.39, "c": 7.64, "beta": 108.37}, "sites": [["K", "2a", 0, 0, 0], ["K", "4g", 0, 0.3329, 0], ["U", "2d", 0, 0.5, 0.5], ["Pu", "4h", 0, 0.1665, 0.5], ["S", "4i", 0.2375, 0, 0.7065], ["S", "8j", 0.2339, 0.3351, 0.7075]], "relaxed_in": "r²SCAN+rVV10", "starting_structure": "a calculated one from the Alexandria database"}, "ground_state": {"method": "r²SCAN+rVV10", "program": "dft", "energy_above_hull_meV_per_atom": 0}, "notes_on_the_results": {"notes": ["By their coarse meshes of k-points, the list's energies can be several meV off.", "This is the lowest state found from 13 collinear starts. The list's distances and energies, per U or Pu atom, are from rougher runs with fewer k-points, on the structure relaxed from parallel spins. With the full k-points, the best other state lies 18.6 meV per U or Pu atom higher. The list leaves out further states, from +28 up."]}}